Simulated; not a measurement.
{"formula": "C22H8F14N2O4", "space_group": "P-1", "property": "Bader charges", "method": {"name": "r²SCAN+rVV10, with Bader's analysis of the density", "program": "our DFT code", "known_error": "In our tests on over 100 crystals, our DFT code's and VASP's mean charges of an element differed by 0.01 e in the median, and by about 0.3 e at most, in perchlorates, where our DFT code's match a calculation with all the electrons."}, "notes": ["Sites are numbered by element in the order of the structure's list, and are given only where an element's atoms differ by 0.05 e or more.", "A Bader charge is not an oxidation state: in a salt it's usually smaller, and in an alloy it also counts how the atoms share the space.", "Our own script averages the atoms' charges, and gives any maximum of the density on a bond between two like atoms of a non-metal or metalloid to those atoms.", "The remaining notes are on the crystal's structure and ground state.", "In a crystal of molecules, the gap in r²SCAN+rVV10 was typically 35 to 45% narrower than by G₀W₀ in our tests."], "caution": "The crystal's structure or ground state is in some doubt; see the notes after the results.", "structure": {"cell": {"a": 4.846, "b": 10.01, "c": 11.285, "alpha": 67.96, "beta": 81.28, "gamma": 92.61}, "sites": [["C", "2i", -0.0098, 0.4265, 0.3078], ["C", "2i", 0.0863, 0.6757, 0.1192], ["C", "2i", 0.1105, 0.1876, 0.3212], ["C", "2i", 0.2084, 0.5381, 0.2006], ["C", "2i", 0.2538, 0.2914, 0.475], ["C", "2i", 0.3002, 0.7985, 0.0148], ["C", "2i", 0.2764, 0.0659, 0.374], ["C", "2i", 0.2896, 0.9598, 0.3233], ["C", "2i", 0.4118, 0.1661, 0.5277], ["C", "2i", 0.4215, 0.059, 0.4749], ["C", "2i", 0.4461, 0.8436, 0.3723], ["H", "2i", 0.0913, 0.5292, 0.621], ["H", "2i", 0.1762, 0.603, 0.7356], ["H", "2i", 0.1769, 0.9684, 0.2452], ["H", "2i", 0.4563, 0.7594, 0.334], ["O", "2i", 0.0343, 0.8057, 0.7593], ["O", "2i", 0.2338, 0.3855, 0.5182], ["N", "2i", 0.1265, 0.2977, 0.3694], ["F", "2i", 0.0445, 0.2668, 0.7993], ["F", "2i", 0.1023, 0.3632, 0.9413], ["F", "2i", 0.1613, 0.9077, 0.9525], ["F", "2i", 0.3327, 0.4794, 0.1187], ["F", "2i", 0.4156, 0.5789, 0.2536], ["F", "2i", 0.4428, 0.753, 0.9298], ["F", "2i", 0.4821, 0.848, 0.0711]], "relaxed_in": "r²SCAN+rVV10", "starting_structure": "a measured one from the Crystallography Open Database"}, "values": {"mean_charges_e": {"C": 0.7, "H": 0.13, "O": -1.18, "N": -1.25, "F": -0.66}, "charges_of_unlike_sites_e": {"C1": 0.33, "C2": 1.28, "C3": 1.46, "C4": 1.23, "C5": 1.46, "C6": 1.97, "C7": -0.01, "C8": 0.01, "C9": -0.02, "C10": 0.0, "C11": 0.01}, "mean_basin_volumes_Å3": {"C": 7.3, "H": 5.8, "O": 17.3, "N": 11.0, "F": 14.1}}, "ground_state": {"method": "r²SCAN+rVV10", "program": "our DFT code", "energy_above_hull_meV_per_atom": 204, "magnetic_order": "none"}, "notes_on_the_results": {"notes": ["The remaining notes are on the crystal's structure and ground state.", "Its volume ends 9% smaller and its cell's a ends 7% shorter than in the measured structure from which it began. The calculation leaves out thermal and zero-point expansion."]}, "run_times": {"this_property": ["Our DFT code, r²SCAN+rVV10 single point with Bader charges (50 atoms, 84 k-points): 32 s on 16 vCPUs (AMD EPYC)."]}}